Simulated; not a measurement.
{"formula": "BiNiSe", "space_group": "P2_13", "property": "relaxed structure and formation energy", "method": {"name": "r²SCAN", "program": "dft", "known_error": "On compounds other than oxides and halides in our tests, it missed measured formation enthalpies by 0.06 eV per atom and volumes by 1.6% on average. Its competing phases and elements may have used any of our builds. Put on one zero, their energies agreed within 0.13 meV per atom in nine of ten, but about one magnetic run in fifty ended in another state."}, "notes": ["A learned potential took the relaxation's first steps, and DFT finished it. No distortion of lower symmetry was looked for, except any that an order of spins or orbitals brings, so the crystal may be unstable against one.", "The hull is built from a list of measured and predicted phases of these elements, in the same method. Most of those were relaxed by a learned potential and then loosely by DFT, which in a few left the potential's cell as it was.", "In our tests the cohesive energies of 22 transition metals missed by 0.4 eV per atom on average, and a compound carries its elements' errors in proportion.", "Without spin–orbit coupling, which lowers free atoms of Tl, Pb, Bi and Po, the cohesive energy is too high.", "The states at the Fermi level are averaged over about 0.1 eV.", "Our list of phases has no other structure of this formula, so none was compared."], "structure": {"cell": {"a": 6.219}, "sites": [["Bi", "4a", 0.1149, 0.1149, 0.1149], ["Ni", "4a", 0.7676, 0.7676, 0.7676], ["Se", "4a", 0.3746, 0.3746, 0.3746]], "relaxed_in": "r²SCAN", "before_relaxation": {"source": "a calculated one from the Materials Project", "space_group": "P2_13", "cell": {"a": 6.237}, "sites": [["Bi", "4a", 0.117, 0.117, 0.117], ["Ni", "4a", 0.7657, 0.7657, 0.7657], ["Se", "4a", 0.3788, 0.3788, 0.3788]]}}, "values": {"formation_energy_eV_per_atom": -0.248, "energy_above_hull_meV_per_atom": 15, "cohesive_energy_eV_per_atom": 3.4, "band_gap_eV": 0.0, "states_at_fermi_level_per_eV_per_atom": 0.5, "unenhanced_sommerfeld_coefficient_mJ_per_K2_per_mol_of_atoms": 1.17, "density_g_per_cm3": 9.57, "volume_Å3_per_atom": 20.05, "magnetic_order": "none", "formation_energy_with_spin_orbit_eV_per_atom": -0.215, "band_gap_with_spin_orbit_eV": 0.0, "states_at_fermi_level_with_spin_orbit_per_eV_per_atom": 0.54, "dimensions_of_bonding": 3, "is_polar": false, "nearest_neighbours_Å": {"Ni–Se": 2.49, "Bi–Ni": 2.66}, "neighbours": {"Bi": "3 Ni at 2.66 Å and 4 Se (1 at 2.80 and 3 at 3.39 Å) [3 more Se at 3.51 Å]", "Ni": "3 Se at 2.49 Å and 3 Bi at 2.66 Å", "Se": "3 Ni at 2.49 Å and 4 Bi (1 at 2.80 and 3 at 3.39 Å)"}, "shortest_distances_of_other_pairs_Å": {"Bi–Bi": 3.81}, "lowest_mixture_of_other_formulas": [{"formula": "Ni3Bi2Se2", "space_group": "C2/m", "share_of_atoms": 0.778, "formation_energy_eV_per_atom": -0.235, "structure_is_from": "the Materials Project"}, {"formula": "Bi2Se3", "space_group": "R-3m", "share_of_atoms": 0.185, "formation_energy_eV_per_atom": -0.431, "structure_is_from": "the Materials Project"}, {"formula": "Bi", "share_of_atoms": 0.037}], "energy_above_that_mixture_meV_per_atom": 15}, "notes_on_the_results": {"notes": ["The values with spin–orbit coupling rest on a further run, with no atom moved. All the others leave it out. In our tests on four compounds of Pb, formation energies lay 0.12 eV per atom below measured enthalpies on average without the coupling, and 0.03 below with it. The coupling's change in the states at the Fermi level is only rough, above all near a band's edge, since its tetrahedra aren't corrected for the bands' curvature.", "Through its 4 Se, Bi shares a face with 1 Ni, and corners with 12 Bi (Bi–Se–Bi 75 to 114°) and 9 Ni. Through its 3 Se, Ni shares a face with 1 Bi, and corners with 9 Bi and 6 Ni (Ni–Se–Ni 118°).", "The formation energy is relative to rhombohedral Bi, ferromagnetic fcc Ni and trigonal Se.", "The relaxed crystal is itself among the listed phases, one from the Materials Project, and the Materials Project or the COD lists a sample in its space group.", "No lower state came from starting with parallel or opposed spins. The first, coarse run had moments, which died in the relaxation."]}, "run_times": {"relaxation_and_ground_state": ["r²SCAN single point, 7 runs (12 atoms): from 13 s (250 k-points, light settings) to 37 s (250 k-points, spin-polarised, light settings) on 4 vCPUs (AMD EPYC), summing to 2.8 min.", "r²SCAN single point, 5 runs (spin-polarised, light settings): from 28 s (24 atoms, 5×5×5 k-mesh) to 71 s (24 atoms, 128 k-points) on 16 vCPUs (AMD EPYC), summing to 3.8 min.", "r²SCAN relaxation, 2 runs (12 atoms, 250 k-points, spin-polarised, 5 steps): 28 to 29 s each on 16 vCPUs (AMD EPYC).", "r²SCAN single point with band energies (12 atoms, 250 k-points, bands at 60 k-points): 13 s on 16 vCPUs (AMD EPYC).", "r²SCAN single point with density of states (12 atoms, 5×5×5 k-mesh, 10×10×10 k-mesh for the density of states): 11 s on 16 vCPUs (AMD EPYC).", "r²SCAN+SOC single point with density of states (12 atoms, 5×5×5 k-mesh, 10×10×10 k-mesh for the density of states): 38 s on 16 vCPUs (AMD EPYC).", "Together these used 1.7 vCPU-hours."]}}